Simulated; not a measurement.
{"formula": "CrTiTaO6", "space_group": "P4_2nm", "property": "electric field gradients and quadrupole couplings", "method": {"name": "r²SCAN+U (U = 1 eV on Cr and 1.4 eV on Ti)", "program": "dft", "known_error": "In our tests on 74 crystals, none a known magnet or with a U, 83 quadrupole couplings lay typically 10% from the measured ones, but small ones can be far off, and in four salts with nearly degenerate d orbitals Fe's Mössbauer splittings were mostly 1.6 to 3 times too large."}, "notes": ["The gradients are for atoms at rest. Vzz is the tensor's principal value of largest size. A coupling is the size of eQVzz/h, for the isotope's tabulated quadrupole moment Q (Stone, IAEA, INDC(NDS)-0833, 2021). A site's number counts its element's sites in the structure's order.", "Spin–orbit coupling is left out, which can move the gradients at and beside Ta. In our tests it moved some heavy elements' by next to nothing, and Bi's in Bi₂Se₃ by over half.", "The gradients are those of the magnetic state, whose order, uneven filling of the orbitals or slight distortion can give a site a gradient or an asymmetry that the structure's symmetry forbids. Where it makes a site's atoms differ, the largest is given. An NQR line leaves out the hyperfine field of that order, which would split it.", "The remaining notes are on the crystal's structure and ground state.", "In our tests on oxides, the gap in r²SCAN with a U missed measured ones by 0.5 eV on average, and was about as often too wide as too narrow.", "r²SCAN+U can choose the wrong magnetic order, or give one to a crystal that really has none."], "caution": "Some of these results are doubtful; see the notes after them.", "structure": {"cell": {"a": 4.631, "c": 9.005}, "sites": [["Cr", "2a", 0, 0, 0], ["Ti", "2a", 0, 0, 0.3313], ["Ta", "2a", 0, 0, 0.667], ["O", "4c", 0.1951, 0.1951, 0.4992], ["O", "4c", 0.1949, 0.1949, 0.1687], ["O", "4c", 0.1985, 0.1985, 0.8316]], "relaxed_in": "r²SCAN+U (U = 1 eV on Cr and 1.4 eV on Ti)", "starting_structure": "a calculated one from the Materials Project"}, "values": {"sites": {"Cr": {"Vzz_1e21_V_per_m2": 0.44, "asymmetry": 0.49, "isotope": "53Cr", "quadrupole_coupling_size_MHz": 1.58, "highest_NQR_line_MHz": 0.821}, "Ti": {"Vzz_1e21_V_per_m2": -1.63, "asymmetry": 0.79, "Vzz_axis": "along c", "isotope": "49Ti", "quadrupole_coupling_size_MHz": 9.76, "highest_NQR_line_MHz": 1.95}, "Ta": {"Vzz_1e21_V_per_m2": -15.3, "asymmetry": 0.45, "isotope": "181Ta", "quadrupole_coupling_size_MHz": 1176, "highest_NQR_line_MHz": 247}, "O1": {"Vzz_1e21_V_per_m2": 4.17, "asymmetry": 0.72, "isotope": "17O", "quadrupole_coupling_size_MHz": 2.58, "highest_NQR_line_MHz": 0.714}, "O2": {"Vzz_1e21_V_per_m2": -3.87, "asymmetry": 0.66, "isotope": "17O", "quadrupole_coupling_size_MHz": 2.39, "highest_NQR_line_MHz": 0.669}, "O3": {"Vzz_1e21_V_per_m2": 4.14, "asymmetry": 0.86, "isotope": "17O", "quadrupole_coupling_size_MHz": 2.56, "highest_NQR_line_MHz": 0.692}}}, "ground_state": {"method": "r²SCAN+U", "program": "dft", "energy_above_hull_meV_per_atom": 0, "magnetic_order": "antiferromagnetic"}, "notes_on_the_results": {"notes": ["Where the asymmetry is near 1, Vzz's sign and axis say little."]}, "run_times": {"this_property": ["r²SCAN+U single point with electric field gradients (36 atoms, 96 k-points, spin-polarised): 54 s on 16 vCPUs (AMD EPYC)."]}}